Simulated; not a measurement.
{"material": "amorphous Hf₇₈La₂₂ oxynitride with 44% N", "family": "amorphous high-κ oxides", "design": {"base": "Hf", "second": "La", "second_percent": 22, "third": null, "third_percent": 0, "fourth": null, "fourth_percent": 0, "nitrogen": 44}, "nominal_atomic_percent": {"Hf": 30.6, "La": 8.63, "N": 26.74, "O": 34.03}, "method": "One cell of this glass, which learned potentials quenched from the melt and DFT then relaxed. One cell's values scatter about the glass's. Springs kept the hot anions from pairing. So fast a quench leaves more disorder than a real glass has, and the composition may really crystallise or unmix. VASP then calculated the cells in r²SCAN+rVV10 at one k-point, without spin. A cell counts as relaxed if no force is over 0.15 eV/Å. A learned potential proposes how the ions follow a strain or a field, and directions in which it slides are pinned. That can leave one cell's modulus a fifth too high. The moduli are Voigt's averages, an upper bound. Neighbours are counted within 1.32 times the cation's usual distance to its three nearest anions, and their means are over the cations. The mean bond length averages each kind of bond's median. The formation energy is from the elements' crystals and molecules, whose runs had their own cutoff and k-meshes, with no correction. The electrons' responses are plain r²SCAN's. The spectrum is of independent electrons on a finer mesh, with the empty bands raised by HSE06's shift. Tauc's line is fitted where α is 30,000 to 200,000 per cm, and no gap is given where it ends well below the cells' lowest transitions. The index is at 633 nm, from ε∞ in a finite field, with that spectrum's dispersion.", "check_against_measurements": {"summary": "Against measurements on dense films and bulk glasses of oxides and oxynitrides, this method's mean error, and its root-mean-square error in a change, were: density 1% low and 5% (45 cases); Young's modulus 18% low and 21% (29 cases); index 1% high and 3% (34 cases); dielectric constant κ 3% low and 37% (76 cases); Tauc gap 13% low and 23% (31 cases, and 1 with no value). Over amorphous materials of all sorts, they were 1% high and 2% for 50 bond lengths, and 1% high and 13% for 53 coordination numbers. No formation energy or thermal conductivity was compared.", "properties": {"density": {"bar": "met", "least_change_taken_as_resolved": "12%"}, "Young's modulus": {"bar": "missed, with an error in a change of 21% (23% among films), against a bar of 11% and 64% for predicting no change", "least_change_taken_as_resolved": "26%"}, "refractive index": {"bar": "missed, with an error in a change of 4.1% among films, against a bar of 3.5% and 19% for predicting no change", "least_change_taken_as_resolved": "7%"}, "dielectric constant κ": {"bar": "missed, with an error in a change of 37% (45% among films), against a bar of 15% and 90% for predicting no change", "least_change_taken_as_resolved": "57%"}, "Tauc gap": {"bar": "missed, with an error in a change of 23%, against a bar of 9% and 39% for predicting no change", "least_change_taken_as_resolved": "26%"}, "mean bond length": {"bar": "missed, with an error in a change of 2.7% among films, against a bar of 2% and 22% for predicting no change", "least_change_taken_as_resolved": "4%"}, "mean coordination number": {"bar": "missed, with an error in a change of 13% (15% among films), against a bar of 10% and 69% for predicting no change", "least_change_taken_as_resolved": "17%"}}}, "atoms_in_the_cell": {"Hf": 31, "La": 9, "N": 27, "O": 35}, "density_g_per_cm3": 8.889, "youngs_modulus_gpa": 128.531, "mean_coordination": 5.975, "mean_bond_length_angstrom": 2.253, "formation_energy_ev_per_atom": -2.807, "static_dielectric_constant": 25.708, "refractive_index": 2.382, "tauc_gap_ev": 3.232, "bulk_modulus_gpa": 117.284, "shear_modulus_gpa": 48.784, "electronic_dielectric_constant": 5.343, "hse06_gap_between_levels_at_gamma_ev": 3.237, "failures": [], "structure_from_the_learned_potential": {"cubic_cell_side_angstrom": 11.304, "positions_angstrom": {"Hf": [[1.257, 5.858, 2.739], [8.108, 8.212, 7.107], [11.283, 4.213, 5.511], [5.734, 5.673, 6.084], [7.743, 10.653, 9.757], [1.896, 8.201, 9.427], [1.863, 10.807, 4.664], [3.637, 7.683, 6.662], [8.982, 4.958, 7.518], [2.801, 2.299, 7.44], [7.158, 2.173, 1.758], [1.634, 9.338, 1.451], [1.29, 0.797, 10.185], [9.423, 7.596, 1.34], [2.555, 10.684, 7.854], [10.794, 10.662, 7.726], [2.987, 4.882, 5.141], [9.796, 4.761, 1.851], [9.693, 7.704, 9.642], [9.53, 10.06, 4.226], [10.622, 2.465, 8.081], [8.786, 6.578, 4.233], [9.787, 10.563, 1.025], [6.746, 2.608, 8.149], [3.911, 8.336, 3.535], [5.999, 2.599, 5.2], [9.092, 2.071, 10.499], [8.862, 1.533, 4.793], [5.578, 8.541, 9.097], [4.08, 5.227, 9.147], [3.757, 7.292, 0.365]], "La": [[0.336, 1.981, 2.083], [4.486, 1.899, 10.657], [3.591, 2.068, 2.83], [5.808, 10.649, 5.686], [6.366, 10.0, 1.718], [0.132, 7.758, 5.877], [5.651, 5.419, 2.773], [0.719, 4.842, 10.106], [7.302, 5.259, 10.642]], "N": [[8.929, 9.211, 10.891], [2.854, 8.987, 11.188], [3.156, 0.802, 9.187], [4.15, 6.769, 4.778], [8.295, 6.606, 8.521], [3.784, 9.047, 8.315], [8.57, 3.356, 8.949], [0.875, 1.206, 7.974], [1.0, 10.136, 9.244], [8.308, 0.59, 0.504], [4.95, 4.2, 4.703], [9.704, 5.692, 5.746], [11.01, 4.428, 7.842], [9.523, 6.145, 11.244], [7.082, 9.7, 8.062], [7.493, 2.673, 3.692], [1.157, 5.855, 4.784], [10.43, 6.518, 2.82], [2.379, 7.446, 2.133], [2.673, 6.238, 10.282], [1.681, 1.225, 3.672], [5.385, 6.771, 10.201], [11.06, 2.337, 10.33], [1.868, 3.411, 5.993], [8.867, 8.369, 5.156], [3.926, 5.589, 7.17], [9.924, 8.796, 7.84]], "O": [[1.808, 7.519, 7.431], [5.674, 3.876, 9.442], [7.069, 4.278, 6.767], [2.775, 4.467, 3.021], [4.924, 2.418, 7.13], [6.871, 6.27, 4.562], [0.24, 9.62, 4.007], [10.494, 3.672, 3.537], [0.417, 4.568, 1.264], [5.935, 3.648, 1.133], [5.143, 7.684, 1.903], [6.051, 9.835, 10.615], [0.418, 11.172, 0.713], [6.728, 1.193, 9.565], [5.013, 1.122, 4.425], [5.872, 7.587, 7.018], [9.863, 0.549, 3.012], [0.245, 7.134, 9.652], [9.914, 11.246, 5.864], [7.987, 6.015, 2.162], [2.453, 1.726, 0.535], [3.048, 0.512, 6.256], [5.555, 9.478, 3.777], [11.061, 8.711, 1.149], [1.001, 10.08, 6.477], [3.323, 9.283, 5.361], [7.38, 1.571, 6.402], [8.643, 3.362, 0.776], [2.819, 10.096, 2.909], [8.701, 9.355, 2.355], [2.85, 3.59, 9.143], [9.899, 2.688, 6.123], [5.563, 0.944, 1.517], [9.412, 0.52, 8.927], [7.733, 11.117, 4.4]]}}, "structure_relaxed_by_dft": {"cubic_cell_side_angstrom": 11.299, "positions_angstrom": {"Hf": [[1.262, 5.844, 2.739], [8.122, 8.224, 7.098], [11.288, 4.255, 5.65], [5.733, 5.666, 6.127], [7.733, 10.646, 9.72], [1.87, 8.179, 9.416], [1.877, 10.837, 4.635], [3.645, 7.687, 6.665], [8.961, 4.97, 7.547], [2.816, 2.282, 7.432], [7.151, 2.15, 1.747], [1.609, 9.352, 1.485], [1.318, 0.761, 10.162], [9.429, 7.521, 1.375], [2.563, 10.631, 7.795], [10.768, 10.663, 7.706], [2.987, 4.884, 5.157], [9.693, 4.624, 2.08], [9.683, 7.683, 9.635], [9.506, 10.151, 4.191], [10.624, 2.437, 8.113], [8.756, 6.65, 4.272], [9.794, 10.506, 0.965], [6.761, 2.598, 8.129], [3.925, 8.332, 3.548], [6.066, 2.62, 5.193], [9.054, 2.07, 10.503], [9.02, 1.711, 4.656], [5.581, 8.494, 9.089], [4.042, 5.183, 9.166], [3.709, 7.276, 0.396]], "La": [[0.385, 1.958, 1.992], [4.505, 1.85, 10.615], [3.648, 2.087, 2.836], [5.978, 10.675, 5.643], [6.377, 9.993, 1.708], [0.168, 7.822, 5.795], [5.658, 5.402, 2.804], [0.645, 4.84, 10.181], [7.275, 5.234, 10.647]], "N": [[8.951, 9.237, 10.828], [2.814, 8.963, 11.207], [3.185, 0.736, 9.139], [4.166, 6.768, 4.791], [8.228, 6.617, 8.519], [3.763, 8.986, 8.364], [8.547, 3.401, 8.984], [0.885, 1.188, 7.967], [0.986, 10.105, 9.209], [8.308, 0.569, 0.501], [4.955, 4.203, 4.738], [9.695, 5.795, 5.798], [11.011, 4.429, 7.864], [9.495, 6.18, 11.19], [7.067, 9.723, 8.013], [7.504, 2.796, 3.636], [1.155, 5.84, 4.774], [10.419, 6.45, 2.872], [2.381, 7.453, 2.168], [2.629, 6.191, 10.324], [1.723, 1.258, 3.619], [5.348, 6.731, 10.203], [11.045, 2.292, 10.338], [1.863, 3.433, 6.033], [8.779, 8.475, 5.122], [3.902, 5.584, 7.183], [9.937, 8.78, 7.796]], "O": [[1.782, 7.556, 7.395], [5.652, 3.853, 9.431], [7.079, 4.271, 6.764], [2.802, 4.483, 3.004], [4.935, 2.404, 7.132], [6.871, 6.261, 4.608], [0.234, 9.662, 3.936], [10.322, 3.452, 3.677], [0.295, 4.471, 1.387], [5.926, 3.618, 1.132], [5.14, 7.645, 1.908], [6.064, 9.808, 10.584], [0.452, 11.115, 0.682], [6.778, 1.221, 9.586], [5.056, 1.15, 4.423], [5.838, 7.594, 7.036], [9.913, 0.608, 2.95], [0.236, 7.084, 9.584], [9.902, 0.034, 5.811], [8.001, 5.987, 2.209], [2.459, 1.692, 0.487], [3.033, 0.53, 6.224], [5.578, 9.466, 3.785], [11.063, 8.645, 1.139], [0.959, 10.135, 6.427], [3.251, 9.259, 5.377], [7.415, 1.595, 6.378], [8.648, 3.356, 0.789], [2.846, 10.093, 2.919], [8.719, 9.339, 2.32], [2.849, 3.53, 9.164], [9.867, 2.758, 6.192], [5.555, 0.912, 1.503], [9.4, 0.542, 8.883], [7.764, 11.268, 4.226]]}}, "run_times": ["melt and quench on the learned potential PET-MAD-S 1.6 (with VASP's single points, to correct its pressure), 6 runs (97 to 102 atoms): 5,742 to 6,956 s each on 4 vCPUs (AMD EPYC).", "r²SCAN+rVV10 relaxation in VASP, 6 runs (97 to 102 atoms): 597 to 1,712 s each on 16 vCPUs (AMD EPYC, Intel Xeon).", "r²SCAN response to a field in VASP, 4 runs (97 to 102 atoms): 1,560 to 3,828 s each on 16 vCPUs (AMD EPYC, Intel Xeon).", "r²SCAN response to a field in VASP (again, by damped steps, as the Born charges had missed their sum rule), 2 runs (99 to 102 atoms): 4,173 to 4,645 s each on 16 vCPUs (AMD EPYC).", "r²SCAN+rVV10 force constants in VASP, 4 runs (97 to 102 atoms): 956 to 1,288 s each on 16 vCPUs (AMD EPYC, Intel Xeon).", "r²SCAN+rVV10 elastic constants in VASP, 6 runs (97 to 102 atoms): 1,388 to 2,370 s each on 16 vCPUs (AMD EPYC, Intel Xeon).", "HSE06 levels in VASP, 4 runs (97 to 102 atoms): 343 to 419 s each on 16 vCPUs (AMD EPYC, Intel Xeon).", "r²SCAN optical spectrum in VASP, 4 runs (97 to 102 atoms): 652 to 1,138 s each on 16 vCPUs (AMD EPYC, Intel Xeon)."]}